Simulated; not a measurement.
{"formula": "AgRuF7", "space_group": "P2_1/c", "property": "one free layer's structure and bands, and the energy to peel it off the crystal", "method": {"name": "r²SCAN+rVV10, with HSE06 for the gap that is marked so", "program": "dft", "known_error": "Layers with moments or a Hubbard U are all but untested against measurement, and in our tests of r²SCAN+rVV10 on others its exfoliation energies lay within the wide scatter of measurements for three crystals and 35% under the one measurement for a fourth, the gaps of 11 monolayers were on average a fifth narrower than tunnelling spectra give on a substrate (which itself narrows them), and the ionisation energies of three dichalcogenides were within 0.15 eV of the usual values on a substrate, so that with the narrow gaps their affinities came out 0.4 to 0.6 eV too large, while wide-gap BN's ionisation energy was 1.5 eV too small. Those tests were all without HSE06."}, "notes": ["Energies are for each Å² that the layer has in the crystal.", "X lies along the layer's a, and Y along its b.", "The layer's values leave out spin–orbit coupling.", "The free layer keeps the order of spins that it has within the crystal, and no other was tried.", "The shortest contact between the crystal's layers is F–F.", "The layer was relaxed with about 14 Å of vacuum between its images, keeping its symmetry, and wasn't tested for distortions or unstable vibrations. Its cell is converged to about 0.3% by its stress, with any steps made between relaxations in fixed cells.", "The space group and the ground state are the bulk crystal's, as are the sizes of the errors in the later notes, though their warnings about the method hold for the layer too.", "The remaining notes are on the crystal's structure and ground state.", "A non-collinear magnetic order, of which none was calculated, may be lower.", "Without a U, the gap in r²SCAN+rVV10 of a compound with moments on an open d shell can be several times too narrow.", "r²SCAN+rVV10 can choose the wrong magnetic order, or give one to a crystal that really has none."], "caution": "Some of these results are doubtful; see the notes after them.", "structure": {"free_layer": {"layer_group_in_its_standard_setting": "p2_1/b11", "cell": {"a": 5.464, "b": 11.263, "gamma": 90.0}, "columns": ["element", "x", "y", "height_Å", "moment_within_its_sphere_μB"], "atoms": [["Ag", 0.6644, 0.173, -1.15, -0.38], ["Ag", 0.8356, 0.673, -1.15, -0.38], ["Ag", 0.1644, 0.327, 1.15, 0.38], ["Ag", 0.3356, 0.827, 1.15, 0.38], ["Ru", 0.1803, 0.9786, -2.365, 1.53], ["Ru", 0.3197, 0.4786, -2.365, 1.53], ["Ru", 0.6803, 0.5214, 2.365, -1.53], ["Ru", 0.8197, 0.0214, 2.365, -1.53], ["F", 0.1234, 0.98, -4.165, 0.19], ["F", 0.3766, 0.48, -4.165, 0.19], ["F", 0.0414, 0.5804, -2.638, 0.02], ["F", 0.4586, 0.0804, -2.638, 0.02], ["F", 0.122, 0.3484, -2.505, 0.16], ["F", 0.378, 0.8484, -2.505, 0.16], ["F", 0.5147, 0.6196, -2.204, 0.03], ["F", 0.9853, 0.1196, -2.204, 0.03], ["F", 0.5956, 0.3871, -2.075, 0.13], ["F", 0.9044, 0.8871, -2.075, 0.13], ["F", 0.2464, 0.9872, -0.521, 0.11], ["F", 0.2536, 0.4872, -0.521, 0.11], ["F", 0.1372, 0.7317, -0.191, -0.01], ["F", 0.3628, 0.2317, -0.191, -0.01], ["F", 0.6372, 0.7683, 0.191, 0.01], ["F", 0.8628, 0.2683, 0.191, 0.01], ["F", 0.7464, 0.5128, 0.521, -0.11], ["F", 0.7536, 0.0128, 0.521, -0.11], ["F", 0.0956, 0.1129, 2.075, -0.13], ["F", 0.4044, 0.6129, 2.075, -0.13], ["F", 0.0147, 0.8804, 2.204, -0.03], ["F", 0.4853, 0.3804, 2.204, -0.03], ["F", 0.622, 0.1516, 2.505, -0.16], ["F", 0.878, 0.6516, 2.505, -0.16], ["F", 0.5414, 0.9196, 2.638, -0.02], ["F", 0.9586, 0.4196, 2.638, -0.02], ["F", 0.6234, 0.52, 4.165, -0.19], ["F", 0.8766, 0.02, 4.165, -0.19]], "relaxed_in": "r²SCAN+rVV10"}, "bulk_crystal": {"cell": {"a": 8.362, "b": 5.349, "c": 11.865, "beta": 112.99}, "sites": [["Ag", "4e", 0.1552, 0.1882, 0.2215], ["Ru", "4e", 0.2868, 0.6943, 0.0563], ["F", "4e", 0.0251, 0.6212, 0.7349], ["F", "4e", 0.0486, 0.7438, 0.4973], ["F", "4e", 0.2741, 0.5267, 0.1957], ["F", "4e", 0.2443, 0.1023, 0.4713], ["F", "4e", 0.3238, -0.0036, 0.1491], ["F", "4e", 0.3053, 0.6311, 0.4294], ["F", "4e", 0.4761, 0.1359, 0.3781]], "relaxed_in": "r²SCAN+rVV10", "starting_structure": "a measured one from the Crystallography Open Database"}}, "values": {"exfoliation_energy_meV_per_Å2": 17.3, "exfoliation_energy_meV_per_atom": 31, "exfoliation_energy_without_relaxing_the_layer_meV_per_Å2": 22.8, "layer_band_gap_eV": 0.85, "layer_gap_is_direct": true, "layer_valence_top_at": "X", "layer_conduction_bottom_at": "X", "layer_band_gap_hse06_eV": 2.67, "layer_ionisation_energy_eV": 8.85, "layer_electron_affinity_eV": 8.0, "layer_magnetic_order": "antiferromagnetic", "layer_thickness_between_outermost_nuclei_Å": 8.33, "layer_strain_when_freed_percent": {"least": -5.1, "greatest": 2.2}, "layer_spacing_in_the_crystal_Å": 7.7, "shortest_contact_between_layers_Å": 2.59}, "ground_state": {"method": "r²SCAN+rVV10", "program": "dft", "energy_above_hull_meV_per_atom": 0, "magnetic_order": "antiferromagnetic"}, "notes_on_the_results": {"notes": ["Where the edges lie is less sure than the gap, since other valleys may come close.", "In HSE06, by the DFT code, at the same positions and without spin–orbit coupling, the layer's gap is 2.67 eV. The crystal's gap in HSE06 is 2.67 eV.", "The remaining notes are on the crystal's structure and ground state.", "The ground state leaves out spin–orbit coupling, which is strong on Ru, and can change or remove the moments, and with them the order and any gap."]}, "run_times": {"this_property": ["r²SCAN+rVV10 single point, 15 runs (36 atoms, spin-polarised): from 50 s (18 k-points, cell with vacuum) to 1.9 min (90 k-points) on 16 vCPUs (AMD EPYC), summing to 20 min.", "r²SCAN+rVV10 relaxation in a fixed cell, 7 runs (36 atoms, 18 k-points, spin-polarised, cell with vacuum): from 69 s (5 steps) to 2.4 min (9 steps) on 16 vCPUs (AMD EPYC), summing to 12 min.", "r²SCAN+rVV10 single point with band energies, 2 runs (36 atoms, 18 k-points, spin-polarised, cell with vacuum): 83 s (bands at 10 k-points) and 2.8 min (bands at 48 k-points) on 16 vCPUs (AMD EPYC).", "HSE06 single point with band energies, 2 runs (36 atoms, bands at 2 k-points, spin-polarised): 99 s (18 k-points) and 2.8 min (6 k-points, cell with vacuum) on 32 vCPUs (AMD EPYC).", "Together these used 12 vCPU-hours."]}}